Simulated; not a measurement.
{"material": "amorphous Sc₀.₈La₀.₂O₁.₀₉N₀.₂₇ on GaN", "family": "amorphous insulators on GaN and silicon carbide", "design": {"channel": "GaN", "host": "Sc", "guest": "La", "share": 0.2, "nitrogen": 0.2}, "what": "one periodic stack of amorphous Sc₀.₈La₀.₂O₁.₀₉N₀.₂₇ and GaN(0001), with two interfaces", "formula": "Ga120La9Sc37H18N134O57", "method": "Quenched from the melt with the learned potential PET-MAD, and partly relaxed in r²SCAN with the channel's inner planes held. The barriers use this stack's line-up, HSE06 edges for the channel, and dielectric-dependent PBE0 edges for the vibrating glass. The channel is two mirrored halves, whose backs are capped with hydrogen and face each other across a gap.", "check_against_measurements": {"summary": "Barriers for holes were compared with 18 photoemission values from three groups, mostly of simple oxides on GaN. A change of insulator within one group's values was 0.63 eV off, against 1.03 eV for predicting no change, but among the metal oxides alone it was hardly better than predicting no change. Barriers for electrons failed the same check (1.6 eV off, no better than no change), and oxynitrides, the interface's own dipole and the other properties are unchecked.", "properties": {"barrier for holes": {"bar": "missed, with an error in a change of 0.63 eV, where 0.5 was allowed and predicting no change gives 1.03", "least_change_taken_as_resolved": "0.65 eV"}}, "failed": {"barrier for electrons": "an error in a change of 1.63 eV, against a bar of 0.50 and 1.60 for predicting no change"}}, "known_limit": "Against 12 measured cases on GaN and SiC, ten of this method's conduction edges were within about 0.8 eV, as often high as low. MgO's was about 3 eV too low, and that of an oxide of Al and Ti 1.5 eV too high. So a change in the barrier for electrons between insulators was no better than predicting none.", "caveats": ["By our own rule, a cell is partly crystallised if its cations' strongest Bragg peak is over half a perfect crystal's. Glassy ones have 0.15 to 0.4 of it, and some lie between.", "The hybrid's gaps of these glasses can miss those of real films by about 2 eV either way. Silica's is 9.9 eV against a measured 8.9 (Afanas'ev and Stesmans, 2000), and MgO's barriers on GaN are 2.3 eV for holes and 0.1 for electrons, against a measured 1.2 and 2.8 (Supardan and colleagues, 2019)."], "quench_ps": 13.8, "partly_crystallised": false, "strongest_bragg_peak_of_the_cations": 0.213, "barriers_ev": {"electrons": 1.678, "holes": -0.645}, "r2scan_gap_at_one_k_point_ev": 1.486, "largest_force_left_ev_angstrom": 0.172, "structure_from_learned_potential": {"lattice_angstrom": [[9.567, 5.524, 0.0], [-9.567, 5.524, 0.0], [0.0, 0.0, 45.265]], "sites_fractional": [["Ga", 0.9948, 0.4977, 0.6188], ["Ga", 0.165, 0.8342, 0.6197], ["Ga", 0.9974, 0.0084, 0.6222], ["Ga", 0.1661, 0.3361, 0.6206], ["Ga", 0.336, 0.6687, 0.6181], ["Ga", 0.3297, 0.1676, 0.6206], ["Ga", 0.4973, 0.5003, 0.6211], ["Ga", 0.6671, 0.8392, 0.6216], ["Ga", 0.5015, 0.0037, 0.6194], ["Ga", 0.6619, 0.3324, 0.6216], ["Ga", 0.8342, 0.6707, 0.6102], ["Ga", 0.831, 0.1712, 0.6221], ["N", 0.1644, 0.6662, 0.6058], ["N", 0.3312, 0.001, 0.6063], ["N", 0.1651, 0.1681, 0.606], ["N", 0.3338, 0.5005, 0.6055], ["N", 0.5014, 0.8366, 0.6054], ["N", 0.4978, 0.3348, 0.6065], ["N", 0.6645, 0.6692, 0.6066], ["N", 0.8313, 0.0032, 0.6064], ["N", 0.6668, 0.172, 0.6053], ["N", 0.8287, 0.4997, 0.6052], ["N", 0.0004, 0.8408, 0.606], ["N", 0.9996, 0.3348, 0.6057], ["Ga", 0.1665, 0.6664, 0.5625], ["Ga", 0.3339, 0.0009, 0.5628], ["Ga", 0.1667, 0.167, 0.5629], ["Ga", 0.3328, 0.4992, 0.5625], ["Ga", 0.5006, 0.8343, 0.5624], ["Ga", 0.4998, 0.3332, 0.5631], ["Ga", 0.6633, 0.667, 0.5618], ["Ga", 0.8333, 0.0009, 0.5633], ["Ga", 0.6674, 0.1674, 0.5627], ["Ga", 0.8324, 0.497, 0.5613], ["Ga", 0.0029, 0.8375, 0.5616], ["Ga", 0.9999, 0.3324, 0.5627], ["N", 0.0, 0.5, 0.5483], ["N", 0.1667, 0.8333, 0.5483], ["N", 0.0, 0.0, 0.5483], ["N", 0.1667, 0.3333, 0.5483], ["N", 0.3333, 0.6667, 0.5483], ["N", 0.3333, 0.1667, 0.5483], ["N", 0.5, 0.5, 0.5483], ["N", 0.6667, 0.8333, 0.5483], ["N", 0.5, 0.0, 0.5483], ["N", 0.6667, 0.3333, 0.5483], ["N", 0.8333, 0.6667, 0.5483], ["N", 0.8333, 0.1667, 0.5483], ["Ga", 0.0, 0.5, 0.5051], ["Ga", 0.1667, 0.8333, 0.5051], ["Ga", 0.0, 0.0, 0.5051], ["Ga", 0.1667, 0.3333, 0.5051], ["Ga", 0.3333, 0.6667, 0.5051], ["Ga", 0.3333, 0.1667, 0.5051], ["Ga", 0.5, 0.5, 0.5051], ["Ga", 0.6667, 0.8333, 0.5051], ["Ga", 0.5, 0.0, 0.5051], ["Ga", 0.6667, 0.3333, 0.5051], ["Ga", 0.8333, 0.6667, 0.5051], ["Ga", 0.8333, 0.1667, 0.5051], ["N", 0.1667, 0.6667, 0.491], ["N", 0.3333, 1.0, 0.491], ["N", 0.1667, 0.1667, 0.491], ["N", 0.3333, 0.5, 0.491], ["N", 0.5, 0.8333, 0.491], ["N", 0.5, 0.3333, 0.491], ["N", 0.6667, 0.6667, 0.491], ["N", 0.8333, 1.0, 0.491], ["N", 0.6667, 0.1667, 0.491], ["N", 0.8333, 0.5, 0.491], ["N", 0.0, 0.8333, 0.491], ["N", 1.0, 0.3333, 0.491], ["Ga", 0.1667, 0.6667, 0.4477], ["Ga", 0.3333, 1.0, 0.4477], ["Ga", 0.1667, 0.1667, 0.4477], ["Ga", 0.3333, 0.5, 0.4477], ["Ga", 0.5, 0.8333, 0.4477], ["Ga", 0.5, 0.3333, 0.4477], ["Ga", 0.6667, 0.6667, 0.4477], ["Ga", 0.8333, 1.0, 0.4477], ["Ga", 0.6667, 0.1667, 0.4477], ["Ga", 0.8333, 0.5, 0.4477], ["Ga", 0.0, 0.8333, 0.4477], ["Ga", 1.0, 0.3333, 0.4477], ["N", 0.0, 0.5, 0.4336], ["N", 0.1667, 0.8333, 0.4336], ["N", 0.0, 0.0, 0.4336], ["N", 0.1667, 0.3333, 0.4336], ["N", 0.3333, 0.6667, 0.4336], ["N", 0.3333, 0.1667, 0.4336], ["N", 0.5, 0.5, 0.4336], ["N", 0.6667, 0.8333, 0.4336], ["N", 0.5, 0.0, 0.4336], ["N", 0.6667, 0.3333, 0.4336], ["N", 0.8333, 0.6667, 0.4336], ["N", 0.8333, 0.1667, 0.4336], ["Ga", 0.0, 0.5, 0.3903], ["Ga", 0.1667, 0.8333, 0.3903], ["Ga", 0.0, 0.0, 0.3903], ["Ga", 0.1667, 0.3333, 0.3903], ["Ga", 0.3333, 0.6667, 0.3903], ["Ga", 0.3333, 0.1667, 0.3903], ["Ga", 0.5, 0.5, 0.3903], ["Ga", 0.6667, 0.8333, 0.3903], ["Ga", 0.5, 0.0, 0.3903], ["Ga", 0.6667, 0.3333, 0.3903], ["Ga", 0.8333, 0.6667, 0.3903], ["Ga", 0.8333, 0.1667, 0.3903], ["N", 0.1667, 0.6667, 0.3762], ["N", 0.3333, 1.0, 0.3762], ["N", 0.1667, 0.1667, 0.3762], ["N", 0.3333, 0.5, 0.3762], ["N", 0.5, 0.8333, 0.3762], ["N", 0.5, 0.3333, 0.3762], ["N", 0.6667, 0.6667, 0.3762], ["N", 0.8333, 1.0, 0.3762], ["N", 0.6667, 0.1667, 0.3762], ["N", 0.8333, 0.5, 0.3762], ["N", 0.0, 0.8333, 0.3762], ["N", 1.0, 0.3333, 0.3762], ["H", 0.3333, 1.0, 0.3537], ["H", 0.1667, 0.1667, 0.3537], ["H", 0.3333, 0.5, 0.3537], ["H", 0.5, 0.8333, 0.3537], ["H", 0.6667, 0.6667, 0.3537], ["H", 0.6667, 0.1667, 0.3537], ["H", 0.8333, 0.5, 0.3537], ["H", 0.0, 0.8333, 0.3537], ["H", 1.0, 0.3333, 0.3537], ["Ga", 0.9983, 0.4876, 0.9968], ["Ga", 0.1612, 0.8213, 0.9991], ["Ga", 0.0015, 0.9914, 0.0016], ["Ga", 0.1681, 0.3295, 0.9983], ["Ga", 0.3336, 0.6637, 0.0072], ["Ga", 0.3335, 0.1644, 0.0084], ["Ga", 0.507, 0.5043, 0.9949], ["Ga", 0.6705, 0.8321, 0.9997], ["Ga", 0.4983, 0.9999, 0.0015], ["Ga", 0.669, 0.3326, 0.9989], ["Ga", 0.8372, 0.6613, 0.0008], ["Ga", 0.829, 0.1617, 0.0004], ["N", 0.1636, 0.6575, 0.0143], ["N", 0.3272, 0.9928, 0.0144], ["N", 0.1659, 0.1637, 0.0149], ["N", 0.3371, 0.4966, 0.0125], ["N", 0.5012, 0.8322, 0.0143], ["N", 0.501, 0.3349, 0.0127], ["N", 0.6688, 0.6647, 0.0134], ["N", 0.8357, 0.9979, 0.014], ["N", 0.6654, 0.1658, 0.0146], ["N", 0.836, 0.4943, 0.0143], ["N", 0.0017, 0.827, 0.0153], ["N", 0.0009, 0.3242, 0.0138], ["Ga", 0.164, 0.6649, 0.0578], ["Ga", 0.332, 0.997, 0.0584], ["Ga", 0.1646, 0.1665, 0.0584], ["Ga", 0.3341, 0.4974, 0.0573], ["Ga", 0.5019, 0.8344, 0.0583], ["Ga", 0.503, 0.3364, 0.0574], ["Ga", 0.6672, 0.6664, 0.0567], ["Ga", 0.8336, 0.0002, 0.0574], ["Ga", 0.6675, 0.1678, 0.0576], ["Ga", 0.8344, 0.4994, 0.057], ["Ga", 0.9999, 0.8321, 0.0579], ["Ga", 0.0001, 0.3327, 0.0568], ["N", 0.0, 0.5, 0.0715], ["N", 0.1667, 0.8333, 0.0715], ["N", 0.0, 0.0, 0.0715], ["N", 0.1667, 0.3333, 0.0715], ["N", 0.3333, 0.6667, 0.0715], ["N", 0.3333, 0.1667, 0.0715], ["N", 0.5, 0.5, 0.0715], ["N", 0.6667, 0.8333, 0.0715], ["N", 0.5, 0.0, 0.0715], ["N", 0.6667, 0.3333, 0.0715], ["N", 0.8333, 0.6667, 0.0715], ["N", 0.8333, 0.1667, 0.0715], ["Ga", 0.0, 0.5, 0.1148], ["Ga", 0.1667, 0.8333, 0.1148], ["Ga", 0.0, 0.0, 0.1148], ["Ga", 0.1667, 0.3333, 0.1148], ["Ga", 0.3333, 0.6667, 0.1148], ["Ga", 0.3333, 0.1667, 0.1148], ["Ga", 0.5, 0.5, 0.1148], ["Ga", 0.6667, 0.8333, 0.1148], ["Ga", 0.5, 0.0, 0.1148], ["Ga", 0.6667, 0.3333, 0.1148], ["Ga", 0.8333, 0.6667, 0.1148], ["Ga", 0.8333, 0.1667, 0.1148], ["N", 0.1667, 0.6667, 0.1289], ["N", 0.3333, 1.0, 0.1289], ["N", 0.1667, 0.1667, 0.1289], ["N", 0.3333, 0.5, 0.1289], ["N", 0.5, 0.8333, 0.1289], ["N", 0.5, 0.3333, 0.1289], ["N", 0.6667, 0.6667, 0.1289], ["N", 0.8333, 1.0, 0.1289], ["N", 0.6667, 0.1667, 0.1289], ["N", 0.8333, 0.5, 0.1289], ["N", 0.0, 0.8333, 0.1289], ["N", 1.0, 0.3333, 0.1289], ["Ga", 0.1667, 0.6667, 0.1721], ["Ga", 0.3333, 1.0, 0.1721], ["Ga", 0.1667, 0.1667, 0.1721], ["Ga", 0.3333, 0.5, 0.1721], ["Ga", 0.5, 0.8333, 0.1721], ["Ga", 0.5, 0.3333, 0.1721], ["Ga", 0.6667, 0.6667, 0.1721], ["Ga", 0.8333, 1.0, 0.1721], ["Ga", 0.6667, 0.1667, 0.1721], ["Ga", 0.8333, 0.5, 0.1721], ["Ga", 0.0, 0.8333, 0.1721], ["Ga", 1.0, 0.3333, 0.1721], ["N", 0.0, 0.5, 0.1863], ["N", 0.1667, 0.8333, 0.1863], ["N", 0.0, 0.0, 0.1863], ["N", 0.1667, 0.3333, 0.1863], ["N", 0.3333, 0.6667, 0.1863], ["N", 0.3333, 0.1667, 0.1863], ["N", 0.5, 0.5, 0.1863], ["N", 0.6667, 0.8333, 0.1863], ["N", 0.5, 0.0, 0.1863], ["N", 0.6667, 0.3333, 0.1863], ["N", 0.8333, 0.6667, 0.1863], ["N", 0.8333, 0.1667, 0.1863], ["Ga", 0.0, 0.5, 0.2295], ["Ga", 0.1667, 0.8333, 0.2295], ["Ga", 0.0, 0.0, 0.2295], ["Ga", 0.1667, 0.3333, 0.2295], ["Ga", 0.3333, 0.6667, 0.2295], ["Ga", 0.3333, 0.1667, 0.2295], ["Ga", 0.5, 0.5, 0.2295], ["Ga", 0.6667, 0.8333, 0.2295], ["Ga", 0.5, 0.0, 0.2295], ["Ga", 0.6667, 0.3333, 0.2295], ["Ga", 0.8333, 0.6667, 0.2295], ["Ga", 0.8333, 0.1667, 0.2295], ["N", 0.1667, 0.6667, 0.2436], ["N", 0.3333, 1.0, 0.2436], ["N", 0.1667, 0.1667, 0.2436], ["N", 0.3333, 0.5, 0.2436], ["N", 0.5, 0.8333, 0.2436], ["N", 0.5, 0.3333, 0.2436], ["N", 0.6667, 0.6667, 0.2436], ["N", 0.8333, 1.0, 0.2436], ["N", 0.6667, 0.1667, 0.2436], ["N", 0.8333, 0.5, 0.2436], ["N", 0.0, 0.8333, 0.2436], ["N", 1.0, 0.3333, 0.2436], ["H", 0.3333, 1.0, 0.2662], ["H", 0.1667, 0.1667, 0.2662], ["H", 0.3333, 0.5, 0.2662], ["H", 0.5, 0.8333, 0.2662], ["H", 0.6667, 0.6667, 0.2662], ["H", 0.6667, 0.1667, 0.2662], ["H", 0.8333, 0.5, 0.2662], ["H", 0.0, 0.8333, 0.2662], ["H", 1.0, 0.3333, 0.2662], ["Sc", 0.8165, 0.3153, 0.935], ["O", 0.5196, 0.8422, 0.7126], ["N", 0.1539, 0.1692, 0.7932], ["Sc", 0.1193, 0.7565, 0.8613], ["N", 0.6761, 0.4539, 0.8276], ["Sc", 0.4194, 0.7102, 0.8005], ["Sc", 0.0398, 0.398, 0.8682], ["O", 0.5359, 0.1489, 0.8422], ["La", 0.3591, 0.3722, 0.922], ["O", 0.4417, 0.2785, 0.7162], ["O", 0.3413, 0.9066, 0.8749], ["O", 0.1501, 0.7705, 0.7614], ["Sc", 0.9599, 0.8244, 0.9318], ["O", 0.0164, 0.9794, 0.9613], ["La", 0.1313, 0.9652, 0.695], ["O", 0.4416, 0.794, 0.9231], ["La", 0.7815, 0.8663, 0.7426], ["O", 0.3184, 0.154, 0.9025], ["Sc", 0.4939, 0.2018, 0.8813], ["Sc", 0.1735, 0.4495, 0.7324], ["Sc", 0.2828, 0.3834, 0.8094], ["N", 0.1518, 0.9233, 0.8341], ["O", 0.9894, 0.9816, 0.8999], ["O", 0.5027, 0.5126, 0.6624], ["O", 0.6645, 0.3481, 0.6627], ["N", 0.995, 0.4489, 0.9568], ["O", 0.4353, 0.8572, 0.7708], ["Sc", 0.4809, 0.554, 0.753], ["O", 0.7048, 0.721, 0.8422], ["O", 0.7964, 0.1409, 0.9586], ["O", 0.8585, 0.4892, 0.9102], ["O", 0.6261, 0.6505, 0.7191], ["O", 0.5216, 0.0245, 0.6595], ["Sc", 0.0597, 0.6079, 0.9284], ["Sc", 0.5819, 0.0323, 0.7875], ["Sc", 0.8279, 0.2083, 0.7472], ["O", 0.9743, 0.3377, 0.7156], ["O", 0.3456, 0.9783, 0.7081], ["O", 0.0848, 0.7888, 0.9054], ["La", 0.3969, 0.7218, 0.8712], ["O", 0.9136, 0.6602, 0.8558], ["Sc", 0.3366, 0.3458, 0.6856], ["O", 0.9667, 0.337, 0.7812], ["O", 0.9287, 0.2585, 0.899], ["O", 0.1729, 0.3315, 0.6613], ["Sc", 0.8328, 0.6607, 0.8157], ["Sc", 0.6211, 0.3275, 0.74], ["N", 0.6616, 0.2452, 0.7769], ["Sc", 0.3548, 0.9439, 0.8292], ["Sc", 0.8144, 0.8575, 0.8758], ["Sc", 0.1281, 0.6141, 0.7892], ["O", 0.6708, 0.8539, 0.9594], ["N", 0.7795, 0.0446, 0.7796], ["La", 0.7504, 0.598, 0.6857], ["La", 0.9854, 0.14, 0.9344], ["O", 0.8581, 0.6601, 0.9602], ["N", 0.5573, 0.9051, 0.8266], ["Sc", 0.6658, 0.0065, 0.6851], ["Sc", 0.7067, 0.5189, 0.934], ["O", 0.9199, 0.782, 0.7152], ["Sc", 0.1618, 0.6517, 0.6748], ["Sc", 0.9418, 0.6689, 0.7496], ["O", 0.4853, 0.0106, 0.9618], ["Sc", 0.9737, 0.1725, 0.804], ["Sc", 0.1363, 0.9532, 0.7873], ["Sc", 0.6136, 0.9802, 0.9361], ["N", 0.928, 0.5752, 0.7907], ["O", 0.8317, 0.06, 0.716], ["Sc", 0.7235, 0.8782, 0.8125], ["O", 0.4553, 0.375, 0.7738], ["O", 0.1475, 0.5834, 0.8887], ["O", 0.8607, 0.3511, 0.8478], ["N", 0.2416, 0.7097, 0.8264], ["Sc", 0.4825, 0.1492, 0.6854], ["O", 0.1673, 0.2474, 0.7178], ["La", 0.7167, 0.0942, 0.8628], ["O", 0.4642, 0.5689, 0.8927], ["O", 0.3344, 0.6662, 0.6589], ["Sc", 0.8211, 0.379, 0.8033], ["O", 0.1402, 0.8092, 0.66], ["O", 0.3604, 0.508, 0.714], ["O", 0.6881, 0.9133, 0.8969], ["O", 0.6567, 0.8331, 0.6625], ["O", 0.3835, 0.3065, 0.8405], ["O", 0.7622, 0.7123, 0.9112], ["O", 0.193, 0.6348, 0.7168], ["O", 0.1891, 0.3056, 0.9584], ["Sc", 0.829, 0.346, 0.6865], ["O", 0.5931, 0.4086, 0.891], ["Sc", 0.4892, 0.6813, 0.6872], ["Sc", 0.5414, 0.513, 0.8524], ["N", 0.8816, 0.022, 0.8412], ["O", 0.1521, 0.79, 0.9591], ["O", 0.1609, 0.0158, 0.7451], ["O", 0.3334, 0.1733, 0.662], ["N", 0.2848, 0.5247, 0.7736], ["Sc", 0.5832, 0.7105, 0.927], ["La", 0.3147, 0.9449, 0.925], ["La", 0.141, 0.1029, 0.8553], ["O", 0.6094, 0.1381, 0.9061], ["O", 0.5986, 0.718, 0.7801], ["O", 0.9059, 0.8111, 0.7811], ["O", 0.4144, 0.5675, 0.8319], ["N", 0.5295, 0.5254, 0.953], ["N", 0.7978, 0.488, 0.7226], ["Sc", 0.5034, 0.2676, 0.8082], ["O", 0.0004, 0.0241, 0.6628], ["N", 0.8324, 0.1839, 0.663], ["Sc", 0.9949, 0.1871, 0.6857], ["O", 0.6612, 0.1889, 0.7137], ["Sc", 0.7836, 0.4685, 0.8672], ["Sc", 0.2666, 0.2119, 0.7512], ["Sc", 0.3403, 0.8309, 0.7328], ["O", 0.3729, 0.0619, 0.7933], ["O", 0.1188, 0.3245, 0.8386], ["O", 0.9766, 0.5056, 0.6598], ["O", 0.6759, 0.3485, 0.9581]]}, "structure_after_r2scan": {"lattice_angstrom": [[9.567, 5.524, 0.0], [-9.567, 5.524, 0.0], [0.0, 0.0, 45.265]], "sites_fractional": [["Ga", 0.9961, 0.4985, 0.6189], ["Ga", 0.1663, 0.834, 0.6204], ["Ga", 0.997, 0.008, 0.6223], ["Ga", 0.165, 0.3352, 0.621], ["Ga", 0.3339, 0.6681, 0.619], ["Ga", 0.3284, 0.1679, 0.6212], ["Ga", 0.4953, 0.5001, 0.6215], ["Ga", 0.6658, 0.8399, 0.6219], ["Ga", 0.5006, 0.0036, 0.6201], ["Ga", 0.6611, 0.3316, 0.6209], ["Ga", 0.834, 0.6705, 0.6105], ["Ga", 0.8306, 0.1699, 0.6221], ["N", 0.1643, 0.667, 0.6056], ["N", 0.331, 0.0017, 0.6065], ["N", 0.1644, 0.1681, 0.606], ["N", 0.3325, 0.5008, 0.6057], ["N", 0.4995, 0.836, 0.6057], ["N", 0.4965, 0.335, 0.6065], ["N", 0.6641, 0.6693, 0.6068], ["N", 0.8308, 0.0019, 0.6062], ["N", 0.6657, 0.1706, 0.6052], ["N", 0.8291, 0.4997, 0.6051], ["N", 0.0011, 0.8402, 0.6063], ["N", 0.9993, 0.3348, 0.6057], ["Ga", 0.1667, 0.6667, 0.5627], ["Ga", 0.3339, 0.001, 0.5632], ["Ga", 0.1667, 0.1672, 0.5632], ["Ga", 0.3324, 0.4993, 0.5629], ["Ga", 0.5001, 0.8343, 0.5629], ["Ga", 0.4993, 0.3332, 0.5633], ["Ga", 0.6631, 0.6671, 0.5622], ["Ga", 0.8332, 0.0008, 0.5635], ["Ga", 0.6671, 0.167, 0.5629], ["Ga", 0.8325, 0.4971, 0.5616], ["Ga", 0.0033, 0.8377, 0.5621], ["Ga", 1.0, 0.3324, 0.563], ["N", 0.0, 0.5, 0.5483], ["N", 0.1667, 0.8333, 0.5483], ["N", 0.0, 0.0, 0.5483], ["N", 0.1667, 0.3333, 0.5483], ["N", 0.3333, 0.6667, 0.5483], ["N", 0.3333, 0.1667, 0.5483], ["N", 0.5, 0.5, 0.5483], ["N", 0.6667, 0.8333, 0.5483], ["N", 0.5, 0.0, 0.5483], ["N", 0.6667, 0.3333, 0.5483], ["N", 0.8333, 0.6667, 0.5483], ["N", 0.8333, 0.1667, 0.5483], ["Ga", 0.0, 0.5, 0.5051], ["Ga", 0.1667, 0.8333, 0.5051], ["Ga", 0.0, 0.0, 0.5051], ["Ga", 0.1667, 0.3333, 0.5051], ["Ga", 0.3333, 0.6667, 0.5051], ["Ga", 0.3333, 0.1667, 0.5051], ["Ga", 0.5, 0.5, 0.5051], ["Ga", 0.6667, 0.8333, 0.5051], ["Ga", 0.5, 0.0, 0.5051], ["Ga", 0.6667, 0.3333, 0.5051], ["Ga", 0.8333, 0.6667, 0.5051], ["Ga", 0.8333, 0.1667, 0.5051], ["N", 0.1667, 0.6667, 0.491], ["N", 0.3333, 1.0, 0.491], ["N", 0.1667, 0.1667, 0.491], ["N", 0.3333, 0.5, 0.491], ["N", 0.5, 0.8333, 0.491], ["N", 0.5, 0.3333, 0.491], ["N", 0.6667, 0.6667, 0.491], ["N", 0.8333, 1.0, 0.491], ["N", 0.6667, 0.1667, 0.491], ["N", 0.8333, 0.5, 0.491], ["N", 0.0, 0.8333, 0.491], ["N", 1.0, 0.3333, 0.491], ["Ga", 0.1667, 0.6667, 0.4477], ["Ga", 0.3333, 1.0, 0.4477], ["Ga", 0.1667, 0.1667, 0.4477], ["Ga", 0.3333, 0.5, 0.4477], ["Ga", 0.5, 0.8333, 0.4477], ["Ga", 0.5, 0.3333, 0.4477], ["Ga", 0.6667, 0.6667, 0.4477], ["Ga", 0.8333, 1.0, 0.4477], ["Ga", 0.6667, 0.1667, 0.4477], ["Ga", 0.8333, 0.5, 0.4477], ["Ga", 0.0, 0.8333, 0.4477], ["Ga", 1.0, 0.3333, 0.4477], ["N", 0.0, 0.5, 0.4336], ["N", 0.1667, 0.8333, 0.4336], ["N", 0.0, 0.0, 0.4336], ["N", 0.1667, 0.3333, 0.4336], ["N", 0.3333, 0.6667, 0.4336], ["N", 0.3333, 0.1667, 0.4336], ["N", 0.5, 0.5, 0.4336], ["N", 0.6667, 0.8333, 0.4336], ["N", 0.5, 0.0, 0.4336], ["N", 0.6667, 0.3333, 0.4336], ["N", 0.8333, 0.6667, 0.4336], ["N", 0.8333, 0.1667, 0.4336], ["Ga", 0.0, 0.5, 0.3903], ["Ga", 0.1667, 0.8333, 0.3903], ["Ga", 0.0, 0.0, 0.3903], ["Ga", 0.1667, 0.3333, 0.3903], ["Ga", 0.3333, 0.6667, 0.3903], ["Ga", 0.3333, 0.1667, 0.3903], ["Ga", 0.5, 0.5, 0.3903], ["Ga", 0.6667, 0.8333, 0.3903], ["Ga", 0.5, 0.0, 0.3903], ["Ga", 0.6667, 0.3333, 0.3903], ["Ga", 0.8333, 0.6667, 0.3903], ["Ga", 0.8333, 0.1667, 0.3903], ["N", 0.1667, 0.6667, 0.3762], ["N", 0.3333, 1.0, 0.3762], ["N", 0.1667, 0.1667, 0.3762], ["N", 0.3333, 0.5, 0.3762], ["N", 0.5, 0.8333, 0.3762], ["N", 0.5, 0.3333, 0.3762], ["N", 0.6667, 0.6667, 0.3762], ["N", 0.8333, 1.0, 0.3762], ["N", 0.6667, 0.1667, 0.3762], ["N", 0.8333, 0.5, 0.3762], ["N", 0.0, 0.8333, 0.3762], ["N", 1.0, 0.3333, 0.3762], ["H", 0.3333, 1.0, 0.3537], ["H", 0.1667, 0.1667, 0.3537], ["H", 0.3333, 0.5, 0.3537], ["H", 0.5, 0.8333, 0.3537], ["H", 0.6667, 0.6667, 0.3537], ["H", 0.6667, 0.1667, 0.3537], ["H", 0.8333, 0.5, 0.3537], ["H", 0.0, 0.8333, 0.3537], ["H", 1.0, 0.3333, 0.3537], ["Ga", 0.0009, 0.4913, 0.9963], ["Ga", 0.1632, 0.8261, 0.9981], ["Ga", 0.0008, 0.9929, 0.0016], ["Ga", 0.1704, 0.3313, 0.997], ["Ga", 0.3341, 0.6655, 0.0064], ["Ga", 0.3342, 0.1665, 0.0072], ["Ga", 0.5102, 0.5069, 0.9936], ["Ga", 0.6704, 0.8339, 0.9998], ["Ga", 0.5, 0.0021, 0.0005], ["Ga", 0.6719, 0.3342, 0.9979], ["Ga", 0.839, 0.6631, 0.0001], ["Ga", 0.8321, 0.1636, 0.9997], ["N", 0.1656, 0.6622, 0.0139], ["N", 0.3295, 0.9958, 0.0143], ["N", 0.1668, 0.1652, 0.0147], ["N", 0.3388, 0.4987, 0.012], ["N", 0.5012, 0.8342, 0.0144], ["N", 0.5033, 0.3362, 0.0122], ["N", 0.6707, 0.6667, 0.0132], ["N", 0.8357, 0.9995, 0.0144], ["N", 0.668, 0.1674, 0.0142], ["N", 0.8375, 0.4961, 0.0142], ["N", 0.0029, 0.8291, 0.0152], ["N", 0.0036, 0.3266, 0.0134], ["Ga", 0.1641, 0.6655, 0.0573], ["Ga", 0.3322, 0.9975, 0.0578], ["Ga", 0.1648, 0.1667, 0.0579], ["Ga", 0.3342, 0.4976, 0.0567], ["Ga", 0.5016, 0.8346, 0.0579], ["Ga", 0.5034, 0.3366, 0.0568], ["Ga", 0.6674, 0.6665, 0.0563], ["Ga", 0.8335, 0.0005, 0.0572], ["Ga", 0.6679, 0.168, 0.057], ["Ga", 0.8345, 0.4995, 0.0566], ["Ga", 1.0, 0.8321, 0.0575], ["Ga", 0.0004, 0.3327, 0.0563], ["N", 0.0, 0.5, 0.0715], ["N", 0.1667, 0.8333, 0.0715], ["N", 0.0, 0.0, 0.0715], ["N", 0.1667, 0.3333, 0.0715], ["N", 0.3333, 0.6667, 0.0715], ["N", 0.3333, 0.1667, 0.0715], ["N", 0.5, 0.5, 0.0715], ["N", 0.6667, 0.8333, 0.0715], ["N", 0.5, 0.0, 0.0715], ["N", 0.6667, 0.3333, 0.0715], ["N", 0.8333, 0.6667, 0.0715], ["N", 0.8333, 0.1667, 0.0715], ["Ga", 0.0, 0.5, 0.1148], ["Ga", 0.1667, 0.8333, 0.1148], ["Ga", 0.0, 0.0, 0.1148], ["Ga", 0.1667, 0.3333, 0.1148], ["Ga", 0.3333, 0.6667, 0.1148], ["Ga", 0.3333, 0.1667, 0.1148], ["Ga", 0.5, 0.5, 0.1148], ["Ga", 0.6667, 0.8333, 0.1148], ["Ga", 0.5, 0.0, 0.1148], ["Ga", 0.6667, 0.3333, 0.1148], ["Ga", 0.8333, 0.6667, 0.1148], ["Ga", 0.8333, 0.1667, 0.1148], ["N", 0.1667, 0.6667, 0.1289], ["N", 0.3333, 1.0, 0.1289], ["N", 0.1667, 0.1667, 0.1289], ["N", 0.3333, 0.5, 0.1289], ["N", 0.5, 0.8333, 0.1289], ["N", 0.5, 0.3333, 0.1289], ["N", 0.6667, 0.6667, 0.1289], ["N", 0.8333, 1.0, 0.1289], ["N", 0.6667, 0.1667, 0.1289], ["N", 0.8333, 0.5, 0.1289], ["N", 0.0, 0.8333, 0.1289], ["N", 1.0, 0.3333, 0.1289], ["Ga", 0.1667, 0.6667, 0.1721], ["Ga", 0.3333, 1.0, 0.1721], ["Ga", 0.1667, 0.1667, 0.1721], ["Ga", 0.3333, 0.5, 0.1721], ["Ga", 0.5, 0.8333, 0.1721], ["Ga", 0.5, 0.3333, 0.1721], ["Ga", 0.6667, 0.6667, 0.1721], ["Ga", 0.8333, 1.0, 0.1721], ["Ga", 0.6667, 0.1667, 0.1721], ["Ga", 0.8333, 0.5, 0.1721], ["Ga", 0.0, 0.8333, 0.1721], ["Ga", 1.0, 0.3333, 0.1721], ["N", 0.0, 0.5, 0.1863], ["N", 0.1667, 0.8333, 0.1863], ["N", 0.0, 0.0, 0.1863], ["N", 0.1667, 0.3333, 0.1863], ["N", 0.3333, 0.6667, 0.1863], ["N", 0.3333, 0.1667, 0.1863], ["N", 0.5, 0.5, 0.1863], ["N", 0.6667, 0.8333, 0.1863], ["N", 0.5, 0.0, 0.1863], ["N", 0.6667, 0.3333, 0.1863], ["N", 0.8333, 0.6667, 0.1863], ["N", 0.8333, 0.1667, 0.1863], ["Ga", 0.0, 0.5, 0.2295], ["Ga", 0.1667, 0.8333, 0.2295], ["Ga", 0.0, 0.0, 0.2295], ["Ga", 0.1667, 0.3333, 0.2295], ["Ga", 0.3333, 0.6667, 0.2295], ["Ga", 0.3333, 0.1667, 0.2295], ["Ga", 0.5, 0.5, 0.2295], ["Ga", 0.6667, 0.8333, 0.2295], ["Ga", 0.5, 0.0, 0.2295], ["Ga", 0.6667, 0.3333, 0.2295], ["Ga", 0.8333, 0.6667, 0.2295], ["Ga", 0.8333, 0.1667, 0.2295], ["N", 0.1667, 0.6667, 0.2436], ["N", 0.3333, 1.0, 0.2436], ["N", 0.1667, 0.1667, 0.2436], ["N", 0.3333, 0.5, 0.2436], ["N", 0.5, 0.8333, 0.2436], ["N", 0.5, 0.3333, 0.2436], ["N", 0.6667, 0.6667, 0.2436], ["N", 0.8333, 1.0, 0.2436], ["N", 0.6667, 0.1667, 0.2436], ["N", 0.8333, 0.5, 0.2436], ["N", 0.0, 0.8333, 0.2436], ["N", 1.0, 0.3333, 0.2436], ["H", 0.3333, 1.0, 0.2662], ["H", 0.1667, 0.1667, 0.2662], ["H", 0.3333, 0.5, 0.2662], ["H", 0.5, 0.8333, 0.2662], ["H", 0.6667, 0.6667, 0.2662], ["H", 0.6667, 0.1667, 0.2662], ["H", 0.8333, 0.5, 0.2662], ["H", 0.0, 0.8333, 0.2662], ["H", 1.0, 0.3333, 0.2662], ["Sc", 0.8349, 0.3268, 0.9347], ["O", 0.4985, 0.841, 0.7127], ["N", 0.157, 0.1929, 0.7932], ["Sc", 0.1374, 0.7684, 0.8601], ["N", 0.6909, 0.4569, 0.826], ["Sc", 0.4443, 0.7275, 0.8005], ["Sc", 0.0511, 0.409, 0.8671], ["O", 0.5403, 0.1397, 0.8333], ["La", 0.3682, 0.3791, 0.9197], ["O", 0.4618, 0.3024, 0.7142], ["O", 0.3541, 0.9357, 0.8703], ["O", 0.1719, 0.7971, 0.765], ["Sc", 0.976, 0.8275, 0.9326], ["O", 0.007, 0.9783, 0.9616], ["La", 0.1287, 0.9653, 0.6956], ["O", 0.455, 0.8116, 0.92], ["La", 0.8091, 0.8688, 0.7436], ["O", 0.3325, 0.1645, 0.9006], ["Sc", 0.4903, 0.2021, 0.8739], ["Sc", 0.1646, 0.441, 0.7357], ["Sc", 0.298, 0.4004, 0.8078], ["N", 0.1472, 0.918, 0.8308], ["O", 0.0116, 0.9861, 0.8997], ["O", 0.4974, 0.5149, 0.6624], ["O", 0.6628, 0.3447, 0.6616], ["N", 0.0127, 0.4626, 0.9566], ["O", 0.443, 0.8937, 0.7774], ["Sc", 0.4815, 0.5631, 0.7518], ["O", 0.7309, 0.7251, 0.844], ["O", 0.8082, 0.1484, 0.9582], ["O", 0.8719, 0.4959, 0.9095], ["O", 0.6278, 0.6606, 0.718], ["O", 0.5142, 0.0233, 0.6601], ["Sc", 0.0764, 0.6159, 0.9261], ["Sc", 0.6145, 0.0492, 0.7941], ["Sc", 0.8294, 0.2034, 0.7466], ["O", 0.9753, 0.3335, 0.7141], ["O", 0.3456, 1.0, 0.713], ["O", 0.0983, 0.792, 0.9043], ["La", 0.4117, 0.7354, 0.869], ["O", 0.9369, 0.6394, 0.8534], ["Sc", 0.3331, 0.3499, 0.6876], ["O", 0.9837, 0.3518, 0.7772], ["O", 0.9414, 0.2733, 0.8991], ["O", 0.1695, 0.3286, 0.6614], ["Sc", 0.8528, 0.6647, 0.816], ["Sc", 0.6262, 0.3203, 0.738], ["N", 0.6712, 0.2478, 0.7756], ["Sc", 0.3471, 0.9467, 0.8206], ["Sc", 0.8322, 0.8694, 0.8769], ["Sc", 0.1455, 0.6272, 0.7893], ["O", 0.6616, 0.8551, 0.9604], ["N", 0.7974, 0.0556, 0.7807], ["La", 0.7358, 0.586, 0.6857], ["La", 0.9932, 0.1402, 0.9317], ["O", 0.8627, 0.6608, 0.9602], ["N", 0.5832, 0.9019, 0.829], ["Sc", 0.6614, 0.0073, 0.6866], ["Sc", 0.7158, 0.5222, 0.9322], ["O", 0.9281, 0.7598, 0.7141], ["Sc", 0.1582, 0.6502, 0.6774], ["Sc", 0.9723, 0.6369, 0.7401], ["O", 0.4909, 0.0188, 0.9612], ["Sc", 0.9842, 0.1954, 0.8049], ["Sc", 0.1134, 0.9335, 0.785], ["Sc", 0.6238, 0.9921, 0.9353], ["N", 0.9382, 0.5864, 0.7852], ["O", 0.8283, 0.0534, 0.7161], ["Sc", 0.7564, 0.8841, 0.813], ["O", 0.4468, 0.3856, 0.7749], ["O", 0.1663, 0.5907, 0.8884], ["O", 0.8717, 0.3453, 0.844], ["N", 0.2551, 0.7207, 0.8264], ["Sc", 0.4814, 0.155, 0.685], ["O", 0.177, 0.2538, 0.7194], ["La", 0.7279, 0.0978, 0.863], ["O", 0.4824, 0.5818, 0.8921], ["O", 0.326, 0.6629, 0.6596], ["Sc", 0.8327, 0.3913, 0.8004], ["O", 0.148, 0.811, 0.6608], ["O", 0.3506, 0.519, 0.7141], ["O", 0.721, 0.9361, 0.9006], ["O", 0.6505, 0.8362, 0.6625], ["O", 0.403, 0.3051, 0.8413], ["O", 0.7764, 0.7204, 0.9118], ["O", 0.1535, 0.6332, 0.7216], ["O", 0.1987, 0.3036, 0.9578], ["Sc", 0.83, 0.3437, 0.6854], ["O", 0.6041, 0.4103, 0.889], ["Sc", 0.4865, 0.6858, 0.6876], ["Sc", 0.5601, 0.5227, 0.8523], ["N", 0.8983, 0.0342, 0.8433], ["O", 0.1558, 0.8077, 0.9579], ["O", 0.101, 0.0055, 0.745], ["O", 0.3297, 0.1739, 0.6624], ["N", 0.2939, 0.5473, 0.7742], ["Sc", 0.5967, 0.7202, 0.9264], ["La", 0.3305, 0.9585, 0.9216], ["La", 0.1507, 0.1099, 0.8524], ["O", 0.6118, 0.1425, 0.9031], ["O", 0.6059, 0.7289, 0.7777], ["O", 0.8962, 0.8355, 0.7896], ["O", 0.4355, 0.578, 0.831], ["N", 0.5378, 0.53, 0.9521], ["N", 0.8, 0.4724, 0.7192], ["Sc", 0.5112, 0.2763, 0.8051], ["O", 0.9997, 0.021, 0.6627], ["N", 0.8301, 0.1768, 0.6628], ["Sc", 0.9945, 0.1856, 0.6864], ["O", 0.6601, 0.1827, 0.7121], ["Sc", 0.7922, 0.4588, 0.8657], ["Sc", 0.264, 0.1959, 0.7558], ["Sc", 0.3481, 0.854, 0.7374], ["O", 0.3428, 0.0905, 0.7867], ["O", 0.1394, 0.3403, 0.8399], ["O", 0.98, 0.5063, 0.6595], ["O", 0.6881, 0.3536, 0.9576]]}, "definitions": "The barrier for holes is the channel's valence edge less the insulator's, and that for electrons is the insulator's conduction edge less the channel's. By our own rule, the glass's valence edge passes over one filled level for every 20 anions, which in oxides usually puts it 0.2 to 0.7 eV under the highest, and with nitrogen can put it further. Its conduction edge passes over up to as many empty levels that are spread over fewer than ten atoms.", "run_times": ["r²SCAN and HSE06 on the channel's crystal (4 atoms): 11 s on 16 vCPUs (Intel Xeon).", "melt, quench and vibrations of the glass with PET-MAD, 6 runs (104 atoms): 1,725 to 2,470 s each on 4 vCPUs (AMD EPYC).", "r²SCAN relaxation of the glass in the DFT code, 6 runs (104 atoms): 177 to 760 s each on 16 vCPUs (Intel Xeon).", "levels of the glass in the DFT code, once with HSE06 and twice with dielectric-dependent PBE0, 6 runs (104 atoms): 423 to 612 s each on 16 vCPUs (Intel Xeon).", "melt and quench of the insulator on the channel with PET-MAD, 10 runs (285 atoms): 744 to 4,733 s each on 16 vCPUs (AMD EPYC, Intel Xeon).", "r²SCAN relaxation of the stack in the DFT code, 10 runs (375 atoms): 665 to 1,162 s each on 16 vCPUs (Intel Xeon)."]}